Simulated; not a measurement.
{"molecule": "V(OMe)4", "what": "The cross section and rate for the ionisation of tetramethoxovanadium by electrons, with its polarisability, in the gas", "formula": "C4H12O4V", "ligands": {"OMe": "methoxo"}, "about": "Each species is calculated as one molecule in vacuum, in its lowest form found. Molecules are chosen to fill series, and some have never been made.", "series": ["The ions of M(OMe)4, in the gas", "The ions of VX4, in the gas", "The ions of V(OMe)ₙ, in the gas"], "method": {"structure": "The lowest form found of the neutral, a doublet, from starts that the learned potential OrbMol-v2 proposed. It was relaxed in ωB97X-D3(BJ), in PySCF.", "cross_section": "The binary-encounter-Bethe (BEB) model of Kim and Rudd (Phys. Rev. A 50, 3954), a formula with no fitted constant, on the binding and kinetic energies of Hartree–Fock orbitals from PySCF 2.15.1. Those are in def2-TZVP. The level with the largest share (40%) of the orbital that ωB97X-D3(BJ)'s ion lacks is moved to ωB97M-V's vertical ionisation energy, as is any that lies above that, and the others keep Hartree–Fock's energies, which are often too deep. The rates depend strongly on those levels, so they're rougher than the peak. It's the total over all the ions that a collision gives, but leaves out excitation followed by autoionisation. Orbitals of like energies are listed together. Atoms beyond Ne have that basis uncontracted, and SBKJC core potentials, after Huo and Kim (Chem. Phys. Lett. 319, 576). Ionisation from those cores is left out.", "on_G₀W₀'s_levels": "The same sum, on ωB97X-D3(BJ)'s orbitals in that basis, with their binding energies from PySCF's G₀W₀ (density-fitted, by analytic continuation), and with no level moved. Each estimates a band of the photoelectron spectrum, without spin–orbit coupling, though beyond about 20 eV a real band often breaks up into satellites. Levels that DFT puts deeper than 40 eV only keep DFT's energies, and are marked so. A level's make-up is Löwdin's, in the free atoms' orbitals. Each spin has levels of its own, which only roughly stand for the ion's multiplets.", "dipole_and_polarisability": "ωB97M-V without its VV10 term, in PySCF, with all electrons in x2c-TZVPPall and diffuse functions. The polarisability is the electronic part alone, from the dipole in small static fields."}, "checks_against_measurements": ["On 1 measured peak cross section of a transition metal's compound, BEB on Hartree–Fock's levels is off by 0.30 Å² (2.0%), but that is too few to judge. BEB on G₀W₀'s levels is off by 9.7%.", "The rates, and the cross sections away from the peak, aren't checked.", "On 23 measured first photoelectron bands of transition metals' compounds (mostly closed shells), G₀W₀ is off by a mean of 0.25 eV (2.6%) and at most 0.7 eV, which passes the limit of 5% that was set beforehand. Their deeper levels aren't checked.", "On 16 measured polarisabilities (of hydrides, halides, three metallocenes and OsO4), ωB97M-V is off by a mean of 0.31 Å³ (3.6%), which passes the limit of 6% that was set beforehand, as do its trends. It had no case like this one, so this counts as unchecked."], "vertical_ionisation_energy_eV": {"ωB97M-V": 7.79, "PBE0-D3(BJ)": 7.53, "r²SCAN-D4": 6.92, "B2GP-PLYP-D3(BJ)": 6.72}, "Hartree–Fock_orbitals_[binding_eV,kinetic_eV,electrons]": [[11.8, 54.8, 4], [12.0, 60.4, 1], [12.3, 52.1, 3], [12.5, 62.7, 1], [12.8, 51.6, 6], [13.0, 50.2, 1], [14.6, 86.0, 1, "moved to the ionisation energy"], [16.2, 44.0, 4], [16.3, 40.1, 2], [16.7, 50.3, 1], [16.8, 41.2, 4], [17.1, 36.2, 3], [17.3, 37.1, 1], [17.3, 44.1, 7], [17.5, 42.3, 1], [18.6, 87.4, 1], [24.7, 43.6, 8], [35.9, 72.1, 8], [57.1, 74.5, 2], [59.3, 75.2, 2], [61.1, 75.6, 2], [90.8, 41.5, 1], [93.2, 41.7, 1], [306.8, 436.0, 8], [559.1, 794.4, 8]], "BEB_cross_section_Å²": {"8 eV": 0.0111, "10 eV": 0.129, "12 eV": 0.26, "15 eV": 1.59, "20 eV": 5.07, "30 eV": 11.4, "50 eV": 17.5, "70 eV": 19.4, "100 eV": 19.7, "200 eV": 16.6, "500 eV": 10.2, "1000 eV": 6.32}, "its_peak": {"eV": 88, "Å²": 19.8}, "BEB_rate_coefficient_for_Maxwellian_electrons_m³_per_s": {"kT = 2 eV": {"value": 2.9e-16, "with_the_methods'_highest_and_lowest_ionisation_energies": [2.9e-16, 4.3e-16]}, "kT = 3 eV": {"value": 2.5e-15, "with_the_methods'_highest_and_lowest_ionisation_energies": [2.5e-15, 3e-15]}, "kT = 5 eV": {"value": 1.8e-14, "with_the_methods'_highest_and_lowest_ionisation_energies": [1.8e-14, 2e-14]}, "kT = 10 eV": {"value": 1.1e-13, "with_the_methods'_highest_and_lowest_ionisation_energies": [1.1e-13, 1.1e-13]}}, "on_G₀W₀'s_levels": {"G₀W₀_levels_[binding_eV,kinetic_eV,electrons,make-up]": [[8.0, 127.8, 1, "63% V 3d, 25% O 2p"], [10.2, 58.7, 4, "78% O 2p"], [10.7, 56.3, 4, "70% O 2p"], [11.2, 59.7, 4, "55% O 2p"], [11.5, 55.3, 3, "47% O 2p"], [11.7, 63.2, 1, "37% O 2p, 26% V 3d"], [14.7, 45.1, 2, "41% O 2p, 36% C 2p"], [14.9, 40.7, 4, "42% C 2p, 31% O 2p"], [15.1, 52.5, 1, "49% O 2p, 26% C 2p"], [15.4, 41.8, 9, "39% C 2p, 34% O 2p"], [15.4, 49.3, 1, "37% O 2p, 29% C 2p"], [15.5, 36.3, 3, "42% C 2p, 30% O 2p"], [15.5, 45.1, 2, "37% C 2p, 34% O 2p"], [15.8, 41.7, 2, "41% O 2p, 35% C 2p"], [21.9, 45.8, 8, "37% C 2s, 32% H 1s"], [30.1, 72.2, 8, "66% O 2s"], [48.8, 73.3, 2, "97% V 3p", "DFT's"], [50.4, 73.9, 4, "97% V 3p", "DFT's"], [77.4, 40.8, 2, "97% V 3s", "DFT's"], [280.7, 435.6, 8, "99% C 1s", "DFT's"], [522.8, 793.8, 8, "100% O 1s", "DFT's"]], "BEB_cross_section_Å²": {"10 eV": 0.0775, "12 eV": 0.816, "15 eV": 2.73, "20 eV": 7.58, "30 eV": 14.8, "50 eV": 21.4, "70 eV": 23.3, "100 eV": 23.3, "200 eV": 19.3, "500 eV": 11.8, "1000 eV": 7.25}, "its_peak": {"eV": 84, "Å²": 23.5}, "BEB_rate_coefficient_for_Maxwellian_electrons_m³_per_s": {"kT = 2 eV": 4.8e-16, "kT = 3 eV": 4e-15, "kT = 5 eV": 2.7e-14, "kT = 10 eV": 1.5e-13}, "agreement": "Its first level, at 8.02 eV, is 3% above ωB97M-V's vertical ionisation energy. Its peak is 19% above that on Hartree–Fock's levels, and its rate at kT = 3 eV is 63% above theirs."}, "in_ωB97M-V": {"dipole_moment_D": 0.04, "mean_polarisability_Å³": 16.2}, "atoms_in_ωB97X-D3(BJ)_Å": "V 0.000 0.000 0.000; C 0.359 -1.252 -2.509; O 0.442 -0.085 -1.714; H -0.678 -1.415 -2.850; H 0.693 -2.144 -1.950; H 1.005 -1.130 -3.395; C 0.275 -1.761 2.191; O 0.668 -1.382 0.886; H -0.821 -1.709 2.311; H 0.746 -1.104 2.943; H 0.601 -2.798 2.377; C -2.588 1.111 -0.221; O -1.770 0.002 0.097; H -3.580 0.970 0.239; H -2.155 2.053 0.159; H -2.717 1.196 -1.315; C 1.996 1.917 0.570; O 0.665 1.468 0.736; H 2.681 1.343 1.219; H 2.328 1.811 -0.478; H 2.054 2.981 0.852", "run_times": ["ωB97X-D3(BJ) relaxations of a neutral species, with its vibrations, and its single points in four functionals and with spin–orbit coupling, and its ions at that structure, its Hartree–Fock orbitals and its dipole in small fields, in PySCF (21 atoms): 2,878 s on 8 vCPUs (AMD EPYC).", "ωB97X-D3(BJ) single points of a neutral and its cation, with the neutral's Hartree–Fock orbitals and G0W0 levels, in PySCF (21 atoms): 436 s on 8 vCPUs (AMD EPYC)."]}